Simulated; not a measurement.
{"formula": "Cs2KAt3", "space_group": "P-3m1", "property": "effective masses", "method": {"name": "r²SCAN+rVV10 without spin–orbit coupling or phonons, as the bare bands' conductivity masses, averaged over each edge's carriers at 300 K", "program": "The DFT code and BoltzTraP2 26.3.1", "known_error": "Without spin–orbit coupling, masses in compounds of Tl, Pb, Bi, Po or At can be far off, and in our tests on two lead chalcogenides were about four times the measured ones or more."}, "notes": ["A carrier's mass is the harmonic mean over directions.", "The distance to the next band is the least at one k-point, among the states within 0.1 eV of the edge.", "Spin–orbit coupling on its heavy atoms can change the masses markedly.", "The remaining notes are on the crystal's structure and ground state.", "Nearly all the compounds of At from which the hull is built are copies of like elements' compounds, so a missing competing phase is likelier than usual.", "Spin–orbit coupling, left out unless a result names it, is strong in At. In our r²SCAN tests it raised four astatides' formation energies by 0.2 eV per At atom, lowered KAtF₄'s by as much, and narrowed the astatides' gaps by up to 0.9 eV.", "The gap in r²SCAN+rVV10 is typically 20 to 30% too narrow, by our tests.", "With spin–orbit coupling a gap in r²SCAN+rVV10 is usually too narrow, so it needn't be nearer the real one than the gap without."], "structure": {"cell": {"a": 5.352, "c": 13.331}, "sites": [["Cs", "2d", "1/3", "2/3", 0.3224], ["K", "1a", 0, 0, 0], ["At", "1b", 0, 0, 0.5], ["At", "2d", "1/3", "2/3", 0.8557]], "relaxed_in": "r²SCAN+rVV10", "starting_structure": "a guess, made by putting other elements into another crystal's structure, with its cell estimated from like compounds, by learned potentials and a fit to DFT's volumes"}, "values": {"electron_mass_mₑ": 0.3, "electron_masses_by_direction_mₑ": {"in the ab plane": 0.3, "along c": 0.29}, "electron_density_of_states_mass_mₑ": 0.29, "effective_density_of_conduction_states_at_300_K_per_cm3": 4e+18, "conduction_bottom_at": "Γ", "distance_to_the_next_conduction_band_eV": 1.2, "hole_mass_mₑ": 2.8, "hole_masses_by_direction_mₑ": {"in the ab plane": 2.7, "along c": 3.1}, "hole_density_of_states_mass_mₑ": 3.9, "effective_density_of_valence_states_at_300_K_per_cm3": 1.9e+20, "valence_top_at": "Γ", "distance_to_the_next_valence_band_eV": 0.0}, "ground_state": {"method": "r²SCAN+rVV10", "program": "dft", "energy_above_hull_meV_per_atom": 33, "magnetic_order": "none"}, "run_times": {"this_property": ["r²SCAN+rVV10 single point with band energies, 2 runs (6 atoms, 36 k-points): 19 s (bands at 31 k-points) and 22 s (bands at 37 k-points) on 4 vCPUs (Intel Xeon).", "r²SCAN+rVV10 single point with band energies, 4 runs (6 atoms, 36 k-points): from 13 s (bands at 136 k-points) to 26 s (bands at 320 k-points) on 16 vCPUs (Intel Xeon), summing to 74 s.", "BoltzTraP2, band interpolation and Boltzmann transport (6 atoms, 9 bands, 347 irreducible k-points): 12 s on 4 vCPUs (AMD EPYC).", "Together these used 23 vCPU-minutes."]}}